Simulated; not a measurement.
{"subject": "Segregation of Au to the coincidence interface of Cu(111) with Si-terminated 3C-SiC(111)", "series": ["Guests at the coincidence interface of Cu(111) with Si-terminated 3C-SiC(111), in which the guest changes", "Au at the interfaces of Cu (fcc), in which the other material or the faces that meet changes"], "method": "Plane-wave PAW r²SCAN, at a cutoff of 450 eV, with no spin–orbit coupling, zero-point energy or entropy. The periodic cell has 163 sites and one guest for every 0.72 nm² of the interface, 9.1 Å from its images. Its size is fixed, and its second interface, whose atoms are held, is 14.4 Å away across the Cu. The learned potential PET-MAD proposed forms at the interface from 25 starts. r²SCAN relaxed 7 of those forms, mostly the likeliest to be lowest. The perfect crystal, in a cell of 108 sites, was searched likewise. The starts had the guest both on sites and in holes, and an atom that it replaces goes to the perfect crystal. A guest beside a vacancy wasn't tried, and a large one may lie lower there. Nor was it tried on the sites of the SiC or inside that, where it may lie lower. Relaxations ran to 0.015 eV/Å, looser than the program's default, on 6 k-points with a Gaussian smearing of 0.25 eV. Each energy is a single point on 34 k-points, at a smearing of 0.15 eV, with a search for lower electronic states, extrapolated to no smearing. In those the program solves a few k-points and interpolates to the rest, which isn't its default, and the search's trials take a coarser mesh. The other cells' meshes are about as dense. The other methods are such single points on r²SCAN's lowest structures, scaled to their own volume of Cu: PBEsol (390 eV, lengths × 0.9964) and RPBE (390 eV, lengths × 1.0269). Neighbours are an element's atoms up to 1.25 times as far as its nearest. A segregation energy is a form's energy less that of the guest's lowest form in the perfect crystal, so a negative one means that the interface binds it. Whether the guest would dissolve or precipitate isn't tested.", "known_errors": "In our tests on 6 cases at interfaces, twice the area moved the lowest segregation energy by 0.04 eV on average (8% of the mean size, and at most 0.11 eV), and the change in the work of separation by 0.07 eV on average (8% of the mean size, and at most 0.18 eV). Harder searches on other potentials found a form over 0.05 eV lower, in the bulk or at the interface, in none of 20 random cases, and on the faces in 4 of 20. None of those tests had a compound wire or SiO2. ", "lab_check": "Too few measurements could be compared to pass or fail our segregation energies at interfaces. Against the only one, a loosely measured enthalpy at Al's interface with Al₂O₃, r²SCAN bound the guest too weakly, by 57% of the measured size.", "clean_interface": {"method": "r²SCAN", "surface_cells_of_wire_and_partner": [13, 9], "angle_between_their_shortest_lattice_vectors_deg": 13.9, "wire_strain_percent": 0, "partner_principal_strains_percent": [-1.4, -1.4], "wire_thickness_A": 14.4, "partner_thickness_A": 10.3, "wire_atoms_in_a_full_layer": 13, "wire_atoms_added_at_the_interface": 0, "wires_outer_layers": [{"atoms": 13, "spacing_from_the_partners_first_layer_A": 2.2}], "pairs_across_the_interface": {"Cu-C": {"shortest_A": 2.81}, "Cu-Si": {"shortest_A": 2.33, "within_2.92_A": {"pairs_per_nm2": 26.4, "mean_A": 2.55}}}, "work_of_separation_J_m2": 3.3, "work_of_parting_one_layer_within_the_wire_J_m2": 2.95, "found_by": "learned potentials' searches over translations and the number of the wire's atoms, with the lowest forms relaxed in r²SCAN. The orientation and termination were chosen, and the interface was kept sharp."}, "in_the_perfect_crystal": [{"form": "in place of Cu", "r²SCAN": {"site_without_the_guest": {"neighbours": "12 Cu at a mean 2.53 Å", "Voronoi_volume_A3": 11.4}, "guest_to_neighbours_A": {"Cu": [2.6, 2.6, 2.6, 2.6, 2.6, 2.6, 2.6, 2.6, 2.6, 2.6, 2.6, 2.6]}, "guest_Voronoi_volume_A3": 12.4, "largest_move_of_the_host_A": 0.07, "guest_Bader_charge_e": -0.59, "guest_Hirshfeld_moment_muB": 0.0}, "PBEsol": {"guest_Hirshfeld_moment_muB": 0.0}, "RPBE": {"guest_Hirshfeld_moment_muB": 0.0}}], "at_the_interface": [{"form": "in place of Cu, 1.2 Å from the plane", "such_places_per_nm2": 1.39, "r²SCAN": {"site_without_the_guest": {"neighbours": "1 Si at a mean 2.33 Å and 9 Cu at a mean 2.52 Å", "Voronoi_volume_A3": 11.9}, "guest_to_neighbours_A": {"Si": [2.37], "Cu": [2.59, 2.6, 2.6, 2.6, 2.6, 2.6, 2.6, 2.6, 2.6]}, "guest_Voronoi_volume_A3": 13.1, "largest_move_of_the_host_A": 0.09, "guest_Bader_charge_e": -0.92, "guest_Hirshfeld_moment_muB": 0.0, "segregation_energy_eV": -0.4}, "PBEsol": {"guest_Hirshfeld_moment_muB": 0.0}, "RPBE": {"guest_Hirshfeld_moment_muB": 0.0}}, {"form": "in place of Cu, 1.2 Å from the plane", "such_places_per_nm2": 4.17, "r²SCAN": {"site_without_the_guest": {"neighbours": "1 Si at a mean 2.39 Å, 9 Cu at a mean 2.53 Å and 4 C at a mean 3.61 Å", "Voronoi_volume_A3": 12.3}, "guest_to_neighbours_A": {"Si": [2.4], "Cu": [2.56, 2.57, 2.58, 2.6, 2.6, 2.61, 2.62, 2.63, 2.65], "C": [3.29, 3.36, 3.71]}, "guest_Voronoi_volume_A3": 13.3, "largest_move_of_the_host_A": 0.32, "guest_Bader_charge_e": -0.88, "guest_Hirshfeld_moment_muB": 0.0, "segregation_energy_eV": -0.26}}, {"form": "in place of Cu, 1.1 Å from the plane", "such_places_per_nm2": 4.17, "r²SCAN": {"site_without_the_guest": {"neighbours": "1 Si at a mean 2.38 Å, 9 Cu at a mean 2.53 Å and 3 C at a mean 3.47 Å", "Voronoi_volume_A3": 12.3}, "guest_to_neighbours_A": {"Si": [2.4], "Cu": [2.56, 2.57, 2.58, 2.6, 2.61, 2.61, 2.61, 2.64, 2.66], "C": [3.19, 3.51, 3.65]}, "guest_Voronoi_volume_A3": 13.2, "largest_move_of_the_host_A": 0.3, "guest_Bader_charge_e": -0.88, "guest_Hirshfeld_moment_muB": 0.0, "segregation_energy_eV": -0.24}}, {"form": "in place of Cu, 1.1 Å from the plane (the roomiest site)", "such_places_per_nm2": 4.17, "r²SCAN": {"site_without_the_guest": {"neighbours": "9 Cu at a mean 2.54 Å, 3 Si at a mean 2.83 Å and 3 C at a mean 3.37 Å", "Voronoi_volume_A3": 12.4}, "guest_to_neighbours_A": {"Cu": [2.56, 2.58, 2.59, 2.61, 2.62, 2.63, 2.64, 2.67, 2.67], "Si": [2.59, 2.73, 3.09], "C": [3.12, 3.4, 3.51]}, "guest_Voronoi_volume_A3": 13.3, "largest_move_of_the_host_A": 0.1, "guest_Bader_charge_e": -0.66, "guest_Hirshfeld_moment_muB": 0.0, "segregation_energy_eV": -0.1}}, {"form": "in place of Cu, 3.2 Å from the plane", "such_places_per_nm2": 4.17, "r²SCAN": {"site_without_the_guest": {"neighbours": "12 Cu at a mean 2.54 Å", "Voronoi_volume_A3": 11.6}, "guest_to_neighbours_A": {"Cu": [2.57, 2.58, 2.58, 2.58, 2.59, 2.6, 2.61, 2.61, 2.62, 2.63, 2.67, 2.69]}, "guest_Voronoi_volume_A3": 12.6, "largest_move_of_the_host_A": 0.13, "guest_Bader_charge_e": -0.58, "guest_Hirshfeld_moment_muB": 0.0, "segregation_energy_eV": -0.07}}, {"form": "in place of Cu, 3.2 Å from the plane (the tightest site)", "such_places_per_nm2": 4.17, "r²SCAN": {"site_without_the_guest": {"neighbours": "12 Cu at a mean 2.53 Å", "Voronoi_volume_A3": 11.4}, "guest_to_neighbours_A": {"Cu": [2.58, 2.58, 2.59, 2.59, 2.59, 2.6, 2.6, 2.6, 2.6, 2.6, 2.6, 2.64]}, "guest_Voronoi_volume_A3": 12.4, "largest_move_of_the_host_A": 0.14, "guest_Bader_charge_e": -0.6, "guest_Hirshfeld_moment_muB": 0.0, "segregation_energy_eV": -0.02}}], "lowest_form": {"segregation_energy_eV": {"r²SCAN": -0.4, "PBEsol": -0.33, "RPBE": -0.4}, "agreement": "The methods agree on the sign. In r²SCAN, PBEsol and RPBE the interface binds the guest. They span 0.07 eV, or 18% of the largest."}, "cohesion": {"method": "The cell is parted between its two materials by 13 Å of vacuum, with a dipole correction, and relaxed. The change in the work of separation is the guest's energy on the faces less that in its lowest form at the interface (Rice and Wang's measure), so a positive one strengthens it and a negative one embrittles it. This is ideal brittle parting, with no plasticity, and it matters only as far as the guest gathers there. r²SCAN relaxed 5 of the potential's forms on the faces. The two materials stay joined at the cell's second interface.", "lab_check": "This sort missed its lab check, of the sign of a guest's effect on adhesion. With the guest in the lowest form that counted on either face, r²SCAN (in some cases r²SCAN+rVV10) had the right sign in 12 of 13 cases where it lowers a measured adhesion, and in 6 of 11 where it raises one (3 of 11 before we found values on oxides' faces unsound, and stopped counting them). With the guest kept on the wire's face those were 9 of 13 and 9 of 11. Most of the measurements are loose, and a bare face can be far more reactive than a real one.", "doubts": ["Some of these results are doubtful; see the notes after them."], "with_the_guest_on_the_face_of_the_wire": {"form": "in place of Cu, 0.2 Å beyond the outermost plane of the face of Cu", "r²SCAN": {"site_without_the_guest": {"neighbours": "9 Cu at a mean 2.52 Å"}, "guest_to_neighbours_A": {"Cu": [2.59, 2.59, 2.59, 2.59, 2.59, 2.59, 2.7, 2.7, 2.7]}, "largest_move_of_the_host_A": 0.08, "guest_Bader_charge_e": -0.53, "guest_Hirshfeld_moment_muB": 0.0, "change_in_work_function_eV": 0.04, "segregation_energy_eV": -0.63}, "PBEsol": {"guest_Hirshfeld_moment_muB": 0.0}, "RPBE": {"guest_Hirshfeld_moment_muB": 0.0}, "change_in_work_of_separation_eV_per_guest": {"r²SCAN": -0.23, "PBEsol": -0.25, "RPBE": -0.12}, "at_this_coverage": {"r²SCAN": {"J_m2": -0.05, "percent_of_the_clean_work": -1.6}}, "agreement": "The methods agree on the sign. In r²SCAN, PBEsol and RPBE it lowers the work of separation of the interface. They span 0.13 eV, or 52% of the largest."}, "with_the_guest_on_the_face_of_the_other_material": {"form": "added, 1.9 Å beyond the outermost plane of the face of SiC", "r²SCAN": {"guest_to_neighbours_A": {"Si": [2.53, 2.53, 2.55], "C": [3.09, 3.11, 3.11]}, "largest_move_of_the_host_A": 0.07, "guest_Bader_charge_e": -0.63, "guest_Hirshfeld_moment_muB": 0.45, "change_in_work_function_eV": -0.37, "segregation_energy_eV": -0.54}, "PBEsol": {"guest_Hirshfeld_moment_muB": 0.47}, "RPBE": {"guest_Hirshfeld_moment_muB": 0.43}, "change_in_work_of_separation_eV_per_guest": {"r²SCAN": -0.14, "PBEsol": -0.38, "RPBE": -0.41}, "at_this_coverage": {"r²SCAN": {"J_m2": -0.03, "percent_of_the_clean_work": -0.9}}, "agreement": "The methods agree on the sign. In r²SCAN, PBEsol and RPBE it lowers the work of this parting, which isn't the easiest. They span 0.27 eV, or 66% of the largest."}, "notes_on_the_results": {"doubts": ["In r²SCAN, PBEsol and RPBE, on the faces, the cell without the guest is magnetic, and the guest can change its moments.", "The clean Cu parts more easily within itself, so this isn't where the joint would break, and its own atoms may also gain by staying on the other face."]}}, "structure": {"about": "The lowest form at the interface, relaxed in r²SCAN, in Å, from the guest outwards. The interface is normal to z.", "cell": [[8.849, 2.189, 0.0], [-6.32, 6.568, 0.0], [0.0, 0.0, 24.691]], "atoms": "Au 0.00 0.00 0.00; Si -0.01 0.00 2.37; Cu -1.30 0.74 -2.12; Cu -1.37 2.21 0.01; Cu -1.22 -2.29 0.01; Cu 1.30 0.76 -2.12; Cu 0.01 -1.50 -2.12; Cu 2.60 0.09 0.01; Cu -2.60 -0.07 0.04; Cu 1.24 2.28 0.04; Cu 1.36 -2.22 0.03; C 1.25 1.23 2.96; C 0.42 -1.71 2.96; C -1.71 0.48 2.96; Cu -0.02 2.91 -2.03; Cu -2.50 -1.48 -2.03; Cu 2.54 -1.43 -2.03; Si 2.93 0.74 2.29; Si -0.85 -2.92 2.29; Si -2.13 2.18 2.29; Si 2.11 -2.20 2.29; Si 0.82 2.94 2.29; Si -2.98 -0.75 2.29; Cu -3.80 0.74 -2.01; Cu 2.54 2.92 -2.01; Cu 1.26 -3.66 -2.01; Cu 3.80 -2.15 0.11; Cu -0.01 1.46 -4.12; Cu 1.27 -0.73 -4.12; Cu -1.26 -0.74 -4.12; Cu -3.79 2.17 0.18; Cu -2.57 2.94 -2.02; Cu -1.26 -3.70 -2.02; Cu 3.83 0.75 -2.02; C 3.36 -0.97 2.95; C -0.87 3.41 2.95; C -2.54 -2.44 2.95; Cu 2.55 1.47 -4.11; Cu -2.55 1.47 -4.11; Cu 0.00 -2.95 -4.11; Cu -5.07 0.01 0.18; Cu 5.09 -0.02 0.11; Si 1.25 1.22 4.85; Si 0.41 -1.71 4.85; Si -1.71 0.48 4.85; C -3.80 2.67 2.96; C -4.65 -0.25 2.96; Cu 1.26 3.63 -4.08; Cu 2.51 -2.91 -4.08; Cu -3.78 -0.72 -4.08; Cu 3.80 -0.72 -4.07; Cu -1.28 3.65 -4.07; Cu -2.53 -2.93 -4.07; Cu 5.06 -1.46 -1.99; Si 5.04 -1.46 2.27; C 1.67 -0.48 5.47; C -0.44 1.70 5.47; C -1.28 -1.22 5.47; Si -5.07 1.46 2.31; Si 3.36 -0.97 4.84; Si -0.86 3.40 4.85; Si -2.54 -2.44 4.85; Cu -0.01 0.00 -6.16; C 2.51 2.43 5.48; C 0.83 -3.41 5.48; C -3.39 0.97 5.48; Cu 1.26 2.19 -6.15; Cu 1.26 -2.19 -6.16; Cu -2.53 0.00 -6.15; Cu 2.53 0.01 -6.16; Cu -1.27 -2.20 -6.15; Cu -1.28 2.20 -6.15; Cu -5.06 1.46 -4.08; Cu -6.30 2.19 0.18; Cu 6.30 -2.20 0.11; Si -3.81 2.67 4.86; Si -4.65 -0.24 4.86; C 3.78 -2.67 5.48; C 4.62 0.24 5.48; Cu 3.78 -2.18 -6.14; Cu -3.81 2.20 -6.15; Si 1.67 -0.49 7.36; Si -0.44 1.70 7.36; Si -1.28 -1.22 7.36; C -6.76 1.95 2.96; Cu 5.06 0.00 -6.14; Cu -5.05 0.00 -6.15; C -0.01 0.00 7.98; Si 2.51 2.43 7.37; Si 0.83 -3.41 7.37; Si -3.39 0.97 7.37; Cu 1.26 0.73 -8.21; Cu -0.01 -1.46 -8.21; Cu -1.28 0.73 -8.21; C 2.93 0.72 7.99; Si -6.75 1.95 4.86; C 2.09 -2.18 7.99; C 0.82 2.91 7.99; C -0.86 -2.92 7.99; C -2.12 2.19 7.99; C -2.96 -0.73 7.99; Si 3.78 -2.67 7.38; Si 4.62 0.24 7.38; Cu 2.52 -1.45 -8.21; Cu -0.02 2.92 -8.21; Cu -2.53 -1.47 -8.21; C 6.73 -1.95 5.48; Cu 2.52 2.92 -8.20; Cu 1.25 -3.64 -8.20; Cu -3.80 0.73 -8.20; Cu 3.80 0.73 -8.21; Cu 6.31 -2.19 -6.14; Cu -1.28 -3.66 -8.21; Cu -2.55 2.93 -8.21; Cu -6.33 2.18 -6.15; C -5.07 1.46 7.99; C 5.04 -1.46 8.01; Cu 5.05 -1.46 -8.22; Si -0.01 0.00 9.87; Si 6.73 -1.95 7.38; Si 2.94 0.73 9.89; Si 2.08 -2.19 9.90; Si 0.83 2.91 9.90; Si -0.86 -2.93 9.89; Si -2.13 2.19 9.89; Si -2.96 -0.72 9.90; Cu 1.25 -0.71 -10.27; Cu -0.03 1.45 -10.27; Cu -1.27 -0.74 -10.27; C 1.25 1.20 10.51; C 0.39 -1.70 10.51; C -1.69 0.50 10.51; Cu 2.53 1.46 -10.26; Cu -0.02 -2.94 -10.26; Cu -2.55 1.48 -10.26; Cu 2.50 -2.89 -10.26; Cu 1.23 3.62 -10.26; Cu -3.77 -0.73 -10.26; Cu 3.79 -0.71 -10.29; Cu -1.30 3.65 -10.29; Cu -2.53 -2.94 -10.29; C 3.35 -0.98 10.53; C -0.85 3.40 10.53; C -2.54 -2.43 10.53; Si -5.07 1.46 9.90; Si 5.04 -1.46 9.92; C -4.64 -0.25 10.46; C -3.81 2.68 10.46; Cu -5.07 1.46 -10.25; Cu -0.01 0.00 12.34; Cu 1.29 2.08 -12.30; Cu 1.13 -2.18 -12.30; Cu -2.47 0.09 -12.30; Cu 2.56 -0.03 12.34; Cu -1.27 2.24 12.34; Cu -1.33 -2.21 12.34; C -6.76 1.94 10.46; Cu 3.73 -2.14 12.33; Cu -3.84 2.28 -12.27; Cu -4.98 -0.01 -12.27; Cu 5.11 0.01 12.33; Cu -6.39 2.11 -12.27; Cu 6.28 -2.26 12.33"}, "run_times": ["relaxations with the learned potential PET-MAD, which propose the guest's sites, 3 runs (108 to 163 atoms): 108 to 253 s each on 16 vCPUs (AMD EPYC, Intel Xeon).", "r²SCAN relaxation, 13 runs (108 to 163 atoms): 80 to 878 s each on 8 vCPUs (AMD EPYC, AMD EPYC 9755, Intel Xeon).", "r²SCAN single point, with a search for lower electronic states, in the DFT code, 3 runs (108 to 163 atoms): 354 to 840 s each on 16 vCPUs (AMD EPYC).", "PBEsol stresses of the perfect crystal, for its lattice, in the DFT code (1 atoms): 4 s on 16 vCPUs (AMD EPYC).", "PBEsol single point, with a search for lower electronic states, in the DFT code, 2 runs (108 atoms): 428 to 1,171 s each on 8 vCPUs (AMD EPYC, Intel Xeon).", "RPBE stresses of the perfect crystal, for its lattice, in the DFT code (1 atoms): 5 s on 16 vCPUs (AMD EPYC).", "RPBE single point, with a search for lower electronic states, in the DFT code, 2 runs (108 atoms): 426 to 500 s each on 8 vCPUs (AMD EPYC, Intel Xeon).", "r²SCAN single point, with a search for lower electronic states, in the DFT code, 2 runs (163 atoms): 42 to 86 s each on one H200.", "r²SCAN single point, with a search for lower electronic states, in the DFT code, 7 runs (163 to 164 atoms): 43 to 102 s each on one H100.", "PBEsol single point, with a search for lower electronic states, in the DFT code, 3 runs (163 to 164 atoms): 26 to 86 s each on one H100.", "PBEsol single point, with a search for lower electronic states, in the DFT code, 2 runs (163 atoms): 23 to 76 s each on one H200.", "RPBE single point, with a search for lower electronic states, in the DFT code, 3 runs (163 to 164 atoms): 28 to 81 s each on one H100.", "RPBE single point, with a search for lower electronic states, in the DFT code, 2 runs (163 atoms): 25 to 63 s each on one H200.", "r²SCAN relaxation (163 atoms): 30 s on one H200.", "r²SCAN relaxation, 6 runs (163 to 164 atoms): 22 to 32 s each on one H100."]}